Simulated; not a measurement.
{"material": "amorphous Sc₀.₅Ti₀.₅O₁.₂₇N₀.₃₂ on monolayer WS₂", "family": "amorphous insulators on monolayer channels", "design": {"channel": "WS2", "host": "Ti", "guest": "Sc", "share": 0.5, "nitrogen": 0.2}, "what": "one periodic stack of amorphous Sc₀.₅Ti₀.₅O₁.₂₇N₀.₃₂ and monolayer WS₂, with two interfaces", "formula": "Sc23Ti23W12H8N15O62S24", "method": "A stack is periodic, with one perfect trigonal prismatic sheet of 12 formula units between the two faces of a film of the insulator. The film was melted and quenched alone by the learned potential PET-MAD, with every mass set to 25 u, and four hydrogens on each face, which extra anions balance (two H₂O in an oxide). Restraints kept it within 21 Å, the anions apart, and each hydrogen on an anion near its face. That potential, with D3's dispersion, laid the sheet on the film and set the stack's height. Then r²SCAN+rVV10 relaxed its atoms for up to about eight steps at Γ, and r²SCAN at one other k-point lined up the sheet and the film's middle by the potentials at their atoms. The insulator's edges are medians over 6 cells of the glass alone, which PET-MAD quenched and r²SCAN relaxed. They are from PBE0 with 1/ε∞ of exact exchange, in one snapshot of PET-MAD's zero-point and 300 K vibrations. The sheet is cut from the 2H crystal, as r²SCAN+rVV10 relaxes that. Its edges are the free sheet's in HSE06, each moved as spin–orbit coupling moves r²SCAN's. The code is our DFT code, but for the crystal, the spin–orbit shifts and the glass's ε∞, which are VASP's.", "check_against_measurements": {"summary": "This method failed its check, against 20 barriers for holes by photoemission on MoS₂ and WS₂ of one or more layers. A change of insulator was 1.31 eV off (root mean square), where 0.5 was allowed and predicting no change gives 1.28. The values were 1.0 eV off, and the worst, one each of TiO₂ and ZnO, 2.5 eV. Three changes of channel on silica were 0.95 eV off, against 0.57. Six conduction edges by internal photoemission were from 0.4 eV too low to 1.4 eV too high. These figures are from before hydrogen was tethered to the anions in the melt. The channel's gap, which the barrier for electrons subtracts, is unchecked, as are the density, the permittivity and the bonds.", "properties": {}}, "caveats": ["The barriers rest on the dipoles of the film's faces, which the potential and the assumed amount of hydrogen set, and the standard errors leave that out. The potential feels no long-range field, and nothing keeps a film unpolarised. So a stack's barriers are for the film's middle, between faces whose own can differ by 2 eV. An insulator that is grown on a sheet may meet it quite differently, and its screening of the sheet's gap isn't included.", "A stack has a gap if r²SCAN gives it over 0.3 eV at its one k-point. The others are averaged in, and the mean is unsound if they are the majority.", "By our own rule, a cell is partly crystallised if its cations' strongest Bragg peak is over half a perfect crystal's. Glassy ones have 0.15 to 0.4 of it, and some lie between.", "The hybrid's gaps of these glasses can miss those of real films by about 2 eV either way. Silica's is 9.9 eV against a measured 8.9 (Afanas'ev and Stesmans, 2000).", "The quick quench leaves defects in some films, such as molecules of water, or silicon with under four anions."], "this_stack": {"electron_barrier_ev": 1.05, "hole_barrier_ev": 0.863, "r2scan_gap_at_one_k_point_ev": 2.247}, "mean_of_all_stacks": {"electron_barrier_ev": 0.72, "hole_barrier_ev": 1.196, "percent_with_a_gap": 100.0}, "partly_crystallised": false, "strongest_bragg_peak_of_the_cations": 0.263, "closest_pair_across_without_hydrogen": {"atoms": "S–O", "angstrom": 2.77}, "hydrogens_on_no_anion": 0, "oxygens_with_two_or_more_hydrogens": 0, "quench_ps": 14.7, "structure_from_learned_potential": {"lattice_angstrom": [[10.97, 0.0, 0.0], [-5.485, 9.5, 0.0], [0.0, 0.0, 22.486]], "sites_fractional": [["W", 0.1764, 0.6285, 0.0583], ["S", 0.8445, 0.2955, 0.9914], ["S", 0.8434, 0.2959, 0.13], ["W", 0.3403, 0.9595, 0.0594], ["S", 0.0076, 0.6262, 0.9885], ["S", 0.0105, 0.6301, 0.128], ["W", 0.1758, 0.1286, 0.0584], ["S", 0.8429, 0.7971, 0.9889], ["S", 0.8437, 0.7927, 0.1256], ["W", 0.3431, 0.4621, 0.058], ["S", 0.0093, 0.1295, 0.9892], ["S", 0.0103, 0.1283, 0.1287], ["W", 0.5093, 0.7955, 0.0583], ["S", 0.1756, 0.4614, 0.9888], ["S", 0.1784, 0.4636, 0.1282], ["W", 0.5085, 0.2947, 0.0594], ["S", 0.1764, 0.9622, 0.9885], ["S", 0.1738, 0.9611, 0.1279], ["W", 0.6758, 0.6275, 0.0575], ["S", 0.343, 0.2951, 0.9886], ["S", 0.3426, 0.2957, 0.1277], ["W", 0.8435, 0.9633, 0.0589], ["S", 0.51, 0.629, 0.9882], ["S", 0.5107, 0.6288, 0.1272], ["W", 0.6765, 0.1287, 0.0604], ["S", 0.3424, 0.7954, 0.9888], ["S", 0.3428, 0.7944, 0.1284], ["W", 0.8435, 0.4616, 0.06], ["S", 0.5071, 0.1262, 0.9924], ["S", 0.508, 0.1282, 0.1292], ["W", 0.0104, 0.7948, 0.0573], ["S", 0.6759, 0.4582, 0.99], ["S", 0.6757, 0.4628, 0.1284], ["W", 0.0111, 0.2957, 0.0599], ["S", 0.6769, 0.9643, 0.9895], ["S", 0.6762, 0.9616, 0.1282], ["Ti", 0.7742, 0.9813, 0.2944], ["O", 0.1269, 0.63, 0.7458], ["N", 0.8704, 0.5352, 0.5134], ["Sc", 0.3581, 0.9581, 0.5031], ["Ti", 0.9665, 0.185, 0.426], ["Ti", 0.8119, 0.7753, 0.686], ["N", 0.8389, 0.0209, 0.4724], ["O", 0.6618, 0.7974, 0.6244], ["Sc", 0.9306, 0.1403, 0.7577], ["Sc", 0.5203, 0.5857, 0.6022], ["Ti", 0.6072, 0.4061, 0.7175], ["O", 0.4218, 0.4557, 0.8472], ["O", 0.1129, 0.5408, 0.6234], ["Sc", 0.5794, 0.1538, 0.8049], ["Ti", 0.9051, 0.1493, 0.5596], ["Sc", 0.2995, 0.7895, 0.8018], ["O", 0.2315, 0.1381, 0.3482], ["O", 0.0923, 0.3056, 0.5837], ["N", 0.689, 0.3857, 0.7856], ["O", 0.2596, 0.3311, 0.255], ["O", 0.1591, 0.8495, 0.8189], ["O", 0.828, 0.9187, 0.2279], ["O", 0.0243, 0.5005, 0.3164], ["Ti", 0.1957, 0.9542, 0.3418], ["O", 0.0706, 0.9441, 0.2793], ["N", 0.0961, 0.5569, 0.4463], ["Sc", 0.8432, 0.2796, 0.3078], ["O", 0.4113, 0.9873, 0.7572], ["N", 0.1721, 0.794, 0.5356], ["Sc", 0.2454, 0.3055, 0.5417], ["N", 0.8597, 0.698, 0.7587], ["Ti", 0.0699, 0.3615, 0.6594], ["N", 0.5617, 0.8157, 0.2727], ["O", 0.3563, 0.9724, 0.3182], ["Ti", 0.2615, 0.2123, 0.6884], ["O", 0.5583, 0.5395, 0.4138], ["Ti", 0.7141, 0.2424, 0.6502], ["O", 0.7392, 0.1084, 0.7799], ["Sc", 0.4631, 0.6415, 0.4598], ["O", 0.3943, 0.1524, 0.8491], ["O", 0.2441, 0.8267, 0.6646], ["Ti", 0.6118, 0.4143, 0.3552], ["O", 0.3872, 0.6998, 0.6129], ["N", 0.7769, 0.7918, 0.3294], ["O", 0.9651, 0.4752, 0.8332], ["O", 0.14, 0.2159, 0.4648], ["O", 0.6747, 0.2346, 0.8839], ["O", 0.6645, 0.3079, 0.3095], ["O", 0.9653, 0.3494, 0.7307], ["Sc", 0.0431, 0.7357, 0.4643], ["Sc", 0.7826, 0.4455, 0.8695], ["Ti", 0.9308, 0.5979, 0.3348], ["O", 0.771, 0.6198, 0.8783], ["O", 0.3501, 0.6091, 0.3769], ["N", 0.5274, 0.2217, 0.6827], ["Ti", 0.8877, 0.8099, 0.2637], ["Ti", 0.9041, 0.4197, 0.46], ["Sc", 0.2902, 0.1751, 0.4324], ["Ti", 0.8179, 0.8831, 0.4101], ["O", 0.2692, 0.0751, 0.6407], ["O", 0.8601, 0.2774, 0.3966], ["O", 0.0612, 0.7628, 0.3675], ["Sc", 0.9064, 0.5238, 0.7471], ["Ti", 0.7814, 0.7416, 0.8239], ["O", 0.3334, 0.5109, 0.5237], ["O", 0.2775, 0.5894, 0.8259], ["N", 0.7852, 0.4438, 0.6705], ["Sc", 0.6185, 0.9086, 0.7523], ["Sc", 0.2888, 0.2529, 0.8223], ["N", 0.9198, 0.0517, 0.3631], ["O", 0.1023, 0.2843, 0.8138], ["O", 0.1919, 0.0952, 0.7609], ["N", 0.7954, 0.5094, 0.396], ["O", 0.8677, 0.628, 0.2659], ["O", 0.8686, 0.211, 0.6348], ["O", 0.6099, 0.4667, 0.5645], ["O", 0.3521, 0.1874, 0.518], ["O", 0.6139, 0.732, 0.8001], ["O", 0.6961, 0.0018, 0.5545], ["O", 0.2295, 0.9678, 0.4317], ["Ti", 0.4145, 0.0159, 0.6773], ["Ti", 0.1077, 0.4548, 0.797], ["Sc", 0.225, 0.6341, 0.5435], ["O", 0.3624, 0.3458, 0.6216], ["O", 0.6783, 0.0775, 0.3165], ["O", 0.9405, 0.9255, 0.8276], ["O", 0.9265, 0.2861, 0.5017], ["Sc", 0.8051, 0.8474, 0.5513], ["Ti", 0.056, 0.8995, 0.7752], ["O", 0.6813, 0.2743, 0.5779], ["Sc", 0.7082, 0.5713, 0.4748], ["Sc", 0.5383, 0.1121, 0.3563], ["O", 0.5007, 0.9174, 0.841], ["N", 0.6206, 0.8279, 0.4115], ["Ti", 0.7949, 0.5257, 0.591], ["Sc", 0.5531, 0.6698, 0.3374], ["O", 0.395, 0.352, 0.7447], ["Ti", 0.2557, 0.6628, 0.6803], ["N", 0.8666, 0.722, 0.6061], ["O", 0.4448, 0.0123, 0.5839], ["O", 0.6188, 0.6822, 0.5194], ["O", 0.117, 0.3297, 0.3662], ["Sc", 0.4291, 0.567, 0.7689], ["Ti", 0.549, 0.894, 0.6057], ["Sc", 0.108, 0.8664, 0.6162], ["O", 0.8086, 0.9315, 0.7224], ["O", 0.526, 0.4825, 0.2981], ["O", 0.4397, 0.8104, 0.5027], ["Ti", 0.1591, 0.5086, 0.3745], ["O", 0.5458, 0.0537, 0.443], ["O", 0.6072, 0.5788, 0.689], ["O", 0.8736, 0.7813, 0.4661], ["O", 0.9699, 0.0303, 0.576], ["O", 0.0932, 0.2075, 0.6893], ["N", 0.5885, 0.0057, 0.6707], ["O", 0.4948, 0.2621, 0.3984], ["O", 0.9189, 0.174, 0.2651], ["Sc", 0.0989, 0.1797, 0.2996], ["Ti", 0.6272, 0.9547, 0.469], ["Sc", 0.4758, 0.241, 0.588], ["O", 0.0177, 0.8868, 0.6906], ["O", 0.4138, 0.7423, 0.7335], ["O", 0.2368, 0.4813, 0.7093], ["H", 0.2503, 0.3817, 0.222], ["H", 0.4916, 0.8507, 0.2752], ["H", 0.4318, 0.4187, 0.2795], ["H", 0.5634, 0.7873, 0.2297], ["H", 0.5386, 0.8956, 0.8754], ["H", 0.616, 0.1827, 0.9174], ["H", 0.4214, 0.5046, 0.8826], ["H", 0.3238, 0.053, 0.8463]]}, "structure_after_r2scan": {"lattice_angstrom": [[10.97, 0.0, 0.0], [-5.485, 9.5, 0.0], [0.0, 0.0, 22.486]], "sites_fractional": [["W", 0.1779, 0.6009, 0.0606], ["S", 0.8468, 0.2675, 0.9921], ["S", 0.845, 0.2682, 0.1316], ["W", 0.3429, 0.9325, 0.0619], ["S", 0.011, 0.6008, 0.9906], ["S", 0.0121, 0.6011, 0.1309], ["W", 0.1783, 0.1011, 0.0613], ["S", 0.8458, 0.77, 0.9918], ["S", 0.8463, 0.767, 0.1303], ["W", 0.3453, 0.4344, 0.0611], ["S", 0.0119, 0.1014, 0.9914], ["S", 0.0126, 0.1013, 0.1315], ["W", 0.5112, 0.768, 0.0607], ["S", 0.1781, 0.4335, 0.9912], ["S", 0.1786, 0.4356, 0.1306], ["W", 0.5108, 0.2674, 0.0616], ["S", 0.1783, 0.9345, 0.9912], ["S", 0.1772, 0.9339, 0.1314], ["W", 0.6789, 0.6016, 0.061], ["S", 0.3445, 0.2677, 0.9912], ["S", 0.345, 0.2676, 0.1311], ["W", 0.8457, 0.9354, 0.0616], ["S", 0.5121, 0.6016, 0.9911], ["S", 0.5122, 0.6017, 0.1309], ["W", 0.6782, 0.1016, 0.0614], ["S", 0.3443, 0.7678, 0.991], ["S", 0.3442, 0.7662, 0.1311], ["W", 0.8455, 0.4343, 0.0614], ["S", 0.5081, 0.0979, 0.9936], ["S", 0.5108, 0.1006, 0.1317], ["W", 0.012, 0.7676, 0.0607], ["S", 0.678, 0.4342, 0.9921], ["S", 0.6784, 0.4345, 0.1312], ["W", 0.0122, 0.2675, 0.0618], ["S", 0.6789, 0.9354, 0.9911], ["S", 0.6775, 0.9351, 0.13], ["Ti", 0.7775, 0.9901, 0.2929], ["O", 0.1265, 0.639, 0.7451], ["N", 0.8717, 0.5425, 0.5136], ["Sc", 0.3586, 0.969, 0.5016], ["Ti", 0.9654, 0.1923, 0.4258], ["Ti", 0.8081, 0.7832, 0.6845], ["N", 0.839, 0.0268, 0.4718], ["O", 0.6644, 0.805, 0.6246], ["Sc", 0.9291, 0.1527, 0.7542], ["Sc", 0.5192, 0.594, 0.6005], ["Ti", 0.6057, 0.414, 0.7166], ["O", 0.4151, 0.4615, 0.8463], ["O", 0.114, 0.5523, 0.6221], ["Sc", 0.5757, 0.1607, 0.8043], ["Ti", 0.9064, 0.1593, 0.5592], ["Sc", 0.2985, 0.7982, 0.8006], ["O", 0.2287, 0.1431, 0.3479], ["O", 0.0922, 0.3188, 0.5815], ["N", 0.6842, 0.3919, 0.7854], ["O", 0.2651, 0.3435, 0.2559], ["O", 0.1575, 0.8589, 0.8167], ["O", 0.8241, 0.916, 0.2267], ["O", 0.0259, 0.5049, 0.3149], ["Ti", 0.1961, 0.9601, 0.3408], ["O", 0.0706, 0.9497, 0.2782], ["N", 0.0977, 0.5624, 0.446], ["Sc", 0.8472, 0.2857, 0.3073], ["O", 0.4126, 0.9958, 0.7565], ["N", 0.1733, 0.803, 0.535], ["Sc", 0.2443, 0.3117, 0.5415], ["N", 0.8561, 0.7048, 0.7587], ["Ti", 0.0699, 0.3732, 0.6576], ["N", 0.5616, 0.8217, 0.2719], ["O", 0.3588, 0.9831, 0.3172], ["Ti", 0.2587, 0.2195, 0.6873], ["O", 0.557, 0.5432, 0.4141], ["Ti", 0.7154, 0.2526, 0.6511], ["O", 0.737, 0.1203, 0.7775], ["Sc", 0.4628, 0.6447, 0.459], ["O", 0.3873, 0.1567, 0.847], ["O", 0.2452, 0.8367, 0.6645], ["Ti", 0.6143, 0.4215, 0.3557], ["O", 0.3889, 0.7091, 0.6126], ["N", 0.7794, 0.795, 0.3303], ["O", 0.9616, 0.4846, 0.8326], ["O", 0.1405, 0.2252, 0.4643], ["O", 0.6686, 0.2415, 0.8853], ["O", 0.6726, 0.3183, 0.3104], ["O", 0.9652, 0.3609, 0.7296], ["Sc", 0.0432, 0.745, 0.4627], ["Sc", 0.777, 0.4509, 0.8685], ["Ti", 0.9313, 0.6016, 0.3341], ["O", 0.764, 0.6218, 0.8799], ["O", 0.3509, 0.6128, 0.3762], ["N", 0.528, 0.2295, 0.6818], ["Ti", 0.8871, 0.8125, 0.2646], ["Ti", 0.9047, 0.4281, 0.4596], ["Sc", 0.29, 0.1829, 0.4314], ["Ti", 0.8175, 0.8912, 0.4096], ["O", 0.2689, 0.0828, 0.6401], ["O", 0.8589, 0.2833, 0.3962], ["O", 0.0636, 0.7671, 0.3663], ["Sc", 0.9071, 0.5356, 0.7469], ["Ti", 0.7766, 0.7446, 0.8243], ["O", 0.3384, 0.5188, 0.5252], ["O", 0.2751, 0.5987, 0.8254], ["N", 0.7845, 0.4526, 0.6707], ["Sc", 0.618, 0.9172, 0.7526], ["Sc", 0.283, 0.2589, 0.8199], ["N", 0.918, 0.0597, 0.3616], ["O", 0.0991, 0.2923, 0.8119], ["O", 0.1817, 0.1022, 0.7594], ["N", 0.7985, 0.5177, 0.3971], ["O", 0.8666, 0.6301, 0.2653], ["O", 0.8702, 0.2208, 0.6347], ["O", 0.6106, 0.4753, 0.5638], ["O", 0.3519, 0.1902, 0.5169], ["O", 0.6115, 0.7398, 0.7989], ["O", 0.698, 0.0077, 0.554], ["O", 0.2289, 0.975, 0.4303], ["Ti", 0.4154, 0.0247, 0.6765], ["Ti", 0.1047, 0.4639, 0.7965], ["Sc", 0.2285, 0.6453, 0.5426], ["O", 0.3627, 0.3521, 0.6204], ["O", 0.6809, 0.0845, 0.314], ["O", 0.9348, 0.9244, 0.8312], ["O", 0.9235, 0.2918, 0.5008], ["Sc", 0.8073, 0.8581, 0.5499], ["Ti", 0.048, 0.9044, 0.7751], ["O", 0.6818, 0.2814, 0.5784], ["Sc", 0.7102, 0.5802, 0.4747], ["Sc", 0.5414, 0.1203, 0.3551], ["O", 0.5012, 0.9253, 0.8399], ["N", 0.6199, 0.8328, 0.4105], ["Ti", 0.7955, 0.535, 0.5909], ["Sc", 0.5536, 0.6762, 0.3363], ["O", 0.3909, 0.3577, 0.7433], ["Ti", 0.2561, 0.6721, 0.6793], ["N", 0.8655, 0.73, 0.6051], ["O", 0.4459, 0.0195, 0.5831], ["O", 0.6207, 0.6927, 0.5188], ["O", 0.1139, 0.3342, 0.3654], ["Sc", 0.4257, 0.5754, 0.7683], ["Ti", 0.5484, 0.904, 0.6046], ["Sc", 0.1097, 0.8763, 0.6158], ["O", 0.8105, 0.9424, 0.7229], ["O", 0.5314, 0.4912, 0.2976], ["O", 0.4382, 0.816, 0.502], ["Ti", 0.1597, 0.5149, 0.3738], ["O", 0.5455, 0.0581, 0.4415], ["O", 0.6061, 0.5859, 0.6881], ["O", 0.8757, 0.7897, 0.4658], ["O", 0.9737, 0.0421, 0.5753], ["O", 0.0934, 0.2201, 0.6869], ["N", 0.5889, 0.0137, 0.6699], ["O", 0.4946, 0.2667, 0.3966], ["O", 0.9214, 0.1784, 0.2623], ["Sc", 0.1013, 0.1884, 0.299], ["Ti", 0.625, 0.9579, 0.4684], ["Sc", 0.4773, 0.2498, 0.5868], ["O", 0.0137, 0.8907, 0.6898], ["O", 0.4133, 0.7512, 0.7332], ["O", 0.2362, 0.4915, 0.7084], ["H", 0.2568, 0.4051, 0.2277], ["H", 0.4916, 0.8567, 0.2751], ["H", 0.4357, 0.4271, 0.2802], ["H", 0.5644, 0.7966, 0.2286], ["H", 0.5394, 0.9023, 0.8739], ["H", 0.5986, 0.1897, 0.9155], ["H", 0.4079, 0.5091, 0.8809], ["H", 0.3167, 0.0577, 0.8413]]}, "definitions": "The barrier for holes is the channel's valence edge less the insulator's, and that for electrons is the insulator's conduction edge less the channel's. By our own rule, the glass's valence edge passes over one filled level for every 20 anions, which in oxides usually puts it 0.2 to 0.7 eV under the highest, and with nitrogen can put it further. Its conduction edge passes over up to as many empty levels that are spread over fewer than ten atoms.", "run_times": ["r²SCAN and HSE06 on the channel in our DFT code, 2 runs (3 to 12 atoms): 22 to 28 s each on 16 vCPUs (AMD EPYC, Intel Xeon).", "melt, quench and vibrations of the glass with PET-MAD, 6 runs (109 atoms): 969 to 2,517 s each on 4 vCPUs (AMD EPYC, Intel Xeon).", "r²SCAN relaxation of the glass in our DFT code, 6 runs (109 atoms): 212 to 484 s each on 16 vCPUs (AMD EPYC).", "levels of the glass in our DFT code, once with HSE06 and twice with dielectric-dependent PBE0, 6 runs (109 atoms): 294 to 658 s each on 16 vCPUs (AMD EPYC, Intel Xeon).", "melt and quench of the film with PET-MAD, 16 runs (131 atoms): 797 to 1,098 s each on 4 vCPUs (Intel Xeon).", "relaxation of the sheet on the film with PET-MAD and D3, 16 runs (167 atoms): 340 to 648 s each on 4 vCPUs (AMD EPYC, Intel Xeon).", "r²SCAN+rVV10 relaxation of the stack in our DFT code, 16 runs (167 atoms): 54 to 185 s each on 16 vCPUs (AMD EPYC, Intel Xeon)."]}